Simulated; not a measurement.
{"formula": "LaYb4O(BO3)3", "space_group": "Cm", "property": "effective masses", "method": {"name": "r²SCAN without spin–orbit coupling or phonons, as the bare bands' conductivity masses, averaged over each edge's carriers at 300 K", "program": "The DFT code and BoltzTraP2 26.3.1", "known_error": "Our tests don't cover masses that fail their checks, or that are from a gap under 0.1 eV."}, "notes": ["Carrier masses, by BoltzTraP2 on the DFT code's bands in r²SCAN without spin–orbit coupling, whose gap is 0.07 eV. They are averaged over the carriers in all of a band edge's valleys at 300 K, with one relaxation time. Below, k is in the reciprocal axes of the conventional cell. The figures in these notes are only a guide, and aren't given as values.", "Values are capped at 50 mₑ. A heavier mass is only rough, and the interpolation's noise can make it far too light.", "r²SCAN puts ytterbium's filled 4f states too high, so the holes here may be theirs where a real crystal's aren't.", "The remaining notes are on the crystal's structure and ground state.", "r²SCAN binds trivalent Yb too weakly, by about 0.6 eV for each Yb atom beyond its usual error, and divalent YbCl₂ by 0.4, in our tests against measurement.", "r²SCAN puts ytterbium's filled 4f states too high, so the real gap may be much wider than r²SCAN's."], "caution": "Some of these results are doubtful; see the notes after them.", "structure": {"cell": {"a": 8.161, "b": 16.042, "c": 3.66, "beta": 101.53}, "sites": [["La", "2a", -0.0027, 0, -0.0072], ["Yb", "4b", 0.1447, 0.3864, 0.3251], ["Yb", "4b", 0.2689, 0.1802, 0.6593], ["B", "2a", 0.3859, 0, 0.7005], ["B", "4b", 0.4531, 0.3035, 0.085], ["O", "2a", 0.2134, 0, 0.6065], ["O", "2a", 0.8141, 0, 0.4085], ["O", "4b", 0.0956, 0.1494, 0.0831], ["O", "4b", 0.2996, 0.3293, 0.8832], ["O", "4b", 0.4634, 0.2295, 0.2786], ["O", "4b", 0.471, 0.075, 0.7488]], "relaxed_in": "r²SCAN", "starting_structure": "a guess, made by putting other elements into another crystal's structure, and relaxing or resizing it with learned potentials"}, "values": {"electron_mass_mₑ": null, "hole_mass_mₑ": null}, "ground_state": {"method": "r²SCAN", "program": "dft", "energy_above_hull_meV_per_atom": 54, "magnetic_order": "none"}, "notes_on_the_results": {"notes": ["Electrons, whose edge lies at Γ: 0.74 mₑ at 2° from c, 1.02 along b and 1.95 at 2° from the normal to the bc plane, with a harmonic mean of 1.05. Their density-of-states mass, with all bands and valleys, is 1.21 mₑ. At the edge's own wavevector, the next band lies 0.70 eV higher. Among the states within 0.1 eV of the edge, that vertical distance falls to about 0.58 eV.", "Holes, whose edge lies at a point near k = (0.46, 0, −0.06): 190 mₑ along c, 400 along b and 750 normal to the bc plane, with a harmonic mean of 330. Their band comes within 0.02 eV of that edge at Γ, where the gap counts as direct. Their density-of-states mass, with all bands and valleys, is 53 mₑ. At the edge's own wavevector, the next band lies 0.04 eV lower. Among the states within 0.1 eV of the edge, that vertical distance falls to zero.", "With a gap under 0.1 eV the masses are unsure, since a slight error in the levels could close it, or change a light mass greatly.", "The remaining notes are on the crystal's structure and ground state.", "Spin–orbit coupling takes the ground state's density of states at the Fermi level from 0.00 to 1.49 per eV per atom."]}, "run_times": {"this_property": ["r²SCAN single point with band energies, 6 runs (18 atoms, 192 k-points): from 12 s (bands at 1 k-point) to 1.9 min (bands at 320 k-points) on 16 vCPUs, summing to 3.7 min.", "BoltzTraP2, band interpolation and Boltzmann transport (18 atoms, 29 bands, 468 irreducible k-points): 15 s on 4 vCPUs (AMD EPYC).", "Together these used 61 vCPU-minutes."]}}